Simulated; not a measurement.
{"formula": "K3LaSc2Te6", "space_group": "C2/m", "property": "relaxed structure and formation energy", "method": {"name": "r²SCAN+rVV10", "program": "dft"}, "notes": ["A learned potential took the relaxation's first steps, and DFT finished it. No distortion of lower symmetry was looked for, except any that an order of spins or orbitals brings, so the crystal may be unstable against one.", "The values with spin–orbit coupling rest on a further run, with no atom moved. All the others leave it out.", "The hull is built from a list of measured and predicted phases of these elements, in the same method. Most of those were relaxed by a learned potential and then loosely by DFT, which in a few left the potential's cell as it was.", "In our tests the cohesive energies of 22 transition metals missed by 0.4 eV per atom on average, and a compound carries its elements' errors in proportion.", "A label such as K1 counts that element's sites, in the structure's order.", "The formation energy is relative to bcc K, double hcp La, hcp Sc (ferromagnetic in r²SCAN+rVV10, unlike the real metal; the moments lower that metal by about 40 meV per Sc atom) and trigonal Te.", "Our list of phases has no other structure of this formula, so none was compared.", "The gap in r²SCAN+rVV10 is typically 20 to 30% too narrow, by our tests.", "With spin–orbit coupling a gap in r²SCAN+rVV10 is usually too narrow, so it needn't be nearer the real one than the gap without."], "structure": {"cell": {"a": 7.652, "b": 13.259, "c": 8.48, "beta": 107.64}, "sites": [["K", "2a", 0, 0, 0], ["K", "4g", 0, 0.3406, 0], ["La", "2d", 0, 0.5, 0.5], ["Sc", "4h", 0, 0.1677, 0.5], ["Te", "4i", 0.2123, 0, 0.7046], ["Te", "8j", 0.2475, 0.322, 0.7073]], "relaxed_in": "r²SCAN+rVV10", "before_relaxation": {"source": "a calculated one from the Alexandria database", "space_group": "C2/m", "cell": {"a": 7.703, "b": 13.354, "c": 8.606, "beta": 107.51}, "sites": [["K", "2a", 0, 0, 0], ["K", "4g", 0, 0.3398, 0], ["La", "2d", 0, 0.5, 0.5], ["Sc", "4h", 0, 0.1676, 0.5], ["Te", "4i", 0.2116, 0, 0.702], ["Te", "8j", 0.2464, 0.3221, 0.704]]}}, "values": {"formation_energy_eV_per_atom": -1.553, "energy_above_hull_meV_per_atom": 18, "cohesive_energy_eV_per_atom": 4.09, "band_gap_eV": 1.38, "gap_is_direct": false, "least_direct_gap_eV": 1.92, "density_g_per_cm3": 4.5, "volume_Å3_per_atom": 34.16, "magnetic_order": "none", "formation_energy_with_spin_orbit_eV_per_atom": -1.546, "band_gap_with_spin_orbit_eV": 1.12, "least_direct_gap_with_spin_orbit_eV": 1.65, "dimensions_of_bonding": 3, "is_polar": false, "nearest_neighbours_Å": {"Sc–Te": 2.97, "La–Te": 3.19, "K–Te": 3.37}, "neighbours": {"K1": "6 Te (2 at 3.37 and 4 at 3.54 Å) [KTe₆ octahedron, angles 76 to 104°]", "K2": "6 Te (2 at 3.41, 2 at 3.50 and 2 at 3.56 Å) [KTe₆ octahedron, angles 76 to 106°]", "La": "6 Te (2 at 3.19 and 4 at 3.20 Å) [LaTe₆ octahedron, angles 85 to 95°]", "Sc": "6 Te (2 at 2.97 and 4 at 2.98 Å) [ScTe₆ octahedron, angles 84 to 93°]", "Te1": "2 Sc at 2.98 Å, 1 La at 3.19 Å and 3 K (1 at 3.37 and 2 at 3.50 Å)", "Te2": "2 Sc at 2.97 and 2.98 Å, 1 La at 3.20 Å and 3 K (1 at 3.41, 1 at 3.54 and 1 at 3.56 Å)"}, "lowest_mixture_of_other_formulas": [{"formula": "KScTe2", "space_group": "R-3m", "share_of_atoms": 0.667, "formation_energy_eV_per_atom": -1.485, "structure_is_by_analogy": true}, {"formula": "KLaTe2", "space_group": "R-3m", "share_of_atoms": 0.333, "formation_energy_eV_per_atom": -1.745, "structure_is_from": "the Materials Project"}], "energy_above_that_mixture_meV_per_atom": 18}, "notes_on_the_results": {"notes": ["Through its 6 Te, La shares edges with 6 Sc. Through its 6 Te, Sc shares edges with 3 La and 3 Sc. That count leaves out K.", "No moments survive from a start with parallel spins.", "The band gap is indirect, from Γ to the zone-boundary point k = (0, 1, 0). The least direct gap lies at Γ. Here k is in the reciprocal axes of the conventional cell."], "on_the_method": {"known_error": "On compounds with a large volume per atom in our tests, it missed measured formation enthalpies by 0.06 eV per atom and volumes by 1.7% on average. Its competing phases and elements may have used any of our builds. Put on one zero, their energies agreed within 0.13 meV per atom in nine of ten, but about one magnetic run in fifty ended in another state."}}, "run_times": {"relaxation_and_ground_state": ["The learned potential PET-MAD, first guess at the structure, which DFT may not use (12 atoms): 13 s on 4 vCPUs (AMD EPYC).", "r²SCAN+rVV10 single point, 2 runs (12 atoms): 9 s (18 k-points) and 18 s (3×3×3 k-mesh, spin-polarised) on 4 vCPUs (Intel Xeon).", "r²SCAN+rVV10 single point (12 atoms, 100 k-points): 14 s on 16 vCPUs (Intel Xeon).", "r²SCAN+rVV10 relaxation (12 atoms, 3×3×3 k-mesh, 5 steps): 10 s on 16 vCPUs (Intel Xeon).", "r²SCAN+rVV10 single point with band energies, 2 runs (12 atoms, 3×3×3 k-mesh): 9 s (bands at 77 k-points) and 14 s (bands at 45 k-points) on 16 vCPUs.", "r²SCAN+rVV10 single point with band energies (12 atoms, 3×3×3 k-mesh, bands at 10 k-points): 12 s on 4 vCPUs (AMD EPYC).", "r²SCAN+rVV10+SOC single point with band energies, 2 runs (12 atoms, 18 k-points): 13 s (bands at 11 k-points) and 19 s (with a search for the band edges over many further k-points) on 16 vCPUs.", "Together these used 25 vCPU-minutes."]}}